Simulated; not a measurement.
{"formula": "Cs2ReIBr5", "space_group": "I4mm", "property": "relaxed structure and formation energy", "method": {"name": "r²SCAN+rVV10", "program": "our DFT code"}, "notes": ["A learned potential took the relaxation's first steps, and DFT finished it. No distortion of lower symmetry was looked for, except any that an order of spins or orbitals brings, so the crystal may be unstable against one.", "The values with spin–orbit coupling rest on a further run, with no atom moved and the spins started along c. All the others leave it out. In our tests on six compounds, our DFT code and VASP differed by 0.01 eV per atom on average in the coupling's effect on the formation energy.", "The hull is built from a list of measured and predicted phases of these elements, in the same method. Most of those were relaxed by a learned potential and then loosely by DFT, which in a few left the potential's cell as it was.", "In our tests the cohesive energies of 22 transition metals missed by 0.4 eV per atom on average, and a compound carries its elements' errors in proportion.", "A label such as Br1 counts that element's sites, in the structure's order.", "The formation energy is relative to bcc Cs, hcp Re, solid I₂ and solid Br₂.", "Our list of phases has no other structure of this formula, so none was compared.", "Its gap is called direct or indirect in the zone of the magnetic cell, which is twice as large as the crystal's primitive cell and folds its bands.", "Without a U, the gap in r²SCAN+rVV10 of a compound with moments on an open d shell can be several times too narrow.", "With spin–orbit coupling a gap in r²SCAN+rVV10 is usually too narrow, so it needn't be nearer the real one than the gap without.", "The magnetic orders were compared without spin–orbit coupling, which is strong on Re, and can change which is lowest.", "r²SCAN+rVV10 can choose the wrong magnetic order, or give one to a crystal that really has none."], "structure": {"cell": {"a": 7.687, "c": 10.653}, "sites": [["Cs", "4b", 0, 0.5, 0], ["Re", "2a", 0, 0, 0.2499], ["I", "2a", 0, 0, -0.0052], ["Br", "2a", 0, 0, 0.4881], ["Br", "8c", 0.2323, 0.2323, 0.2496]], "relaxed_in": "r²SCAN+rVV10", "before_relaxation": {"source": "a calculated one from the Alexandria database", "space_group": "I4mm", "cell": {"a": 7.974, "c": 11.017}, "sites": [["Cs", "4b", 0, 0.5, 0], ["Re", "2a", 0, 0, 0.25], ["I", "2a", 0, 0, 0.0012], ["Br", "2a", 0, 0, 0.4814], ["Br", "8c", 0.2255, 0.2255, 0.2498]]}}, "values": {"formation_energy_eV_per_atom": -1.206, "energy_above_hull_meV_per_atom": 7, "cohesive_energy_eV_per_atom": 3.25, "band_gap_eV": 1.82, "gap_is_direct": false, "least_direct_gap_eV": 1.84, "density_g_per_cm3": 5.16, "volume_Å3_per_atom": 34.97, "magnetic_order": "antiferromagnetic", "kind_of_order_is_decided_in_this_method": true, "net_moment_μB_per_formula_unit": 0.0, "formation_energy_with_spin_orbit_eV_per_atom": -1.195, "band_gap_with_spin_orbit_eV": 1.54, "dimensions_of_bonding": 3, "is_polar": true, "nearest_neighbours_Å": {"Re–Br": 2.53, "Re–I": 2.72, "Cs–Br": 3.81}, "neighbours": {"Cs": "10 Br (8 at 3.81 and 2 at 3.85 Å) and 2 I at 3.84 Å [CsBr₁₀I₂ cuboctahedron]", "Re": "5 Br (4 at 2.53 and 1 at 2.54 Å) and 1 I at 2.72 Å [ReBr₅I octahedron]", "I": "1 Re at 2.72 Å and 4 Cs at 3.84 Å", "Br1": "1 Re at 2.54 Å and 4 Cs at 3.85 Å", "Br2": "1 Re at 2.53 Å and 4 Cs at 3.81 Å"}, "lowest_mixture_of_other_formulas": [{"formula": "Cs2ReBr6", "space_group": "Fm-3m", "share_of_atoms": 0.833, "formation_energy_eV_per_atom": -1.277, "structure_is_by_analogy": true}, {"formula": "Cs2ReI6", "space_group": "Fm-3m", "share_of_atoms": 0.167, "formation_energy_eV_per_atom": -0.898, "structure_is_by_analogy": true}], "energy_above_that_mixture_meV_per_atom": 7}, "repeats": [{"of": "relaxation and ground state", "report": ["VASP relaxed Cs₂ReIBr₅ again in r²SCAN+rVV10, from our DFT code's structure but with its own starting spins, with VASP's own PAW files and energies of the elements. Our DFT code's values are in brackets.", "It has space group I4mm, with a = 7.699 Å (7.687 Å), c = 10.629 Å (10.653 Å), and no atom shifted by more than 0.006 Å within the cell.", "Formation energy: −1.213 eV per atom (−1.206).", "Volume: 35.00 Å³ per atom (34.97).", "Gap: 1.89 eV (1.82).", "Net moment: 0.00 μB per formula unit (0.00).", "Largest site moment: 1.99 μB (1.98).", "Magnetism: antiferromagnetic, with no net moment. Spins are opposed in all of the Re–Re pairs at 7.61 Å and in none at 7.70 Å. The spins form alternating (001) layers, 5.3 Å apart. The moments within atomic spheres, whose radii are about 0.4 of each atom's shortest bond and so grow with it, are Re ±1.99, Br1 ±0.04, Br2 ±0.04 μB. With these spins parallel, the net moment is 3.00 μB per formula unit, which counts the spin outside the spheres too.", "This is the lowest state found from four collinear starts. On the structure relaxed from parallel spins, rougher runs with fewer k-points give the states these energies in meV per Re, by the share of Re–Re pairs that are opposed: this order (all at 7.62 Å), −13.0; half at 7.62 Å, −10.0; parallel, 0; no moments, +1488. With each relaxed and with the full k-points, this state lies 13.4 meV per Re below parallel spins. In the list, the state at +1488 is a metal."], "run_times": {"this_calculation": ["The learned potential PET-OMat, finite-difference Hessian to precondition DFT's relaxation, 5 runs: from 8 s to 9 s (both of those: 9 atoms) on 4 vCPUs (AMD EPYC), summing to 41 s."]}}], "notes_on_the_results": {"on_the_method": {"known_error": "On compounds with a large volume per atom in our tests, it missed measured formation enthalpies by 0.06 eV per atom and volumes by 1.7% on average. Its competing phases and elements may have used any of our builds. Put on one zero, their energies agreed within 0.13 meV per atom in nine of ten, but about one magnetic run in fifty ended in another state."}}, "run_times": {"relaxation_and_ground_state": ["The learned potential PET-MAD, first guess at the structure, which DFT may not use (9 atoms): 10 s on 4 vCPUs (Intel Xeon).", "Our DFT code, r²SCAN+rVV10 single point, 9 runs: from 7 s (9 atoms, 3×3×3 k-mesh, light settings) to 46 s (9 atoms, 128 k-points, spin-polarised) on 4 vCPUs, summing to 4.0 min.", "Our DFT code, r²SCAN+rVV10 single point (18 atoms, 64 k-points, spin-polarised): 13 s on 16 vCPUs (AMD EPYC).", "Our DFT code, r²SCAN+rVV10 relaxation (9 atoms, 3×3×3 k-mesh, spin-polarised, 5 steps): 13 s on 4 vCPUs (AMD EPYC).", "Our DFT code, r²SCAN+rVV10 single point with band energies, 3 runs (18 atoms, spin-polarised): from 8 s (18 k-points, bands at 7 k-points) to 22 s (64 k-points, bands at 20 k-points) on 16 vCPUs (AMD EPYC), summing to 47 s.", "Our DFT code, r²SCAN+rVV10+SOC single point with band energies, 2 runs (18 atoms, 18 k-points): 28 s (with a search for the band edges over many further k-points) and 34 s (bands at 7 k-points) on 16 vCPUs.", "Together these used 50 vCPU-minutes."]}}